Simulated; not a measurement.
{"formula": "HgZn3Te4", "space_group": "Pmn2_1", "property": "infrared spectrum", "method": {"name": "r²SCAN+rVV10, from the harmonic vibrations at Γ and the Born charges, with the response to a field in r²SCAN", "program": "dft", "known_error": "In our tests of r²SCAN on 200 measured infrared and Raman lines of 41 crystals, half of the frequencies were within 1.6% and nine in ten within 7%, soft ones worst, but no intensity was compared with a measurement."}, "notes": ["By symmetry, the optical modes are 10A2, seen in Raman spectra alone; and 13A1 + 9B1 + 13B2, seen in both Raman and infrared spectra.", "Only a few kinds of bond are examined in naming a mode's motion, so it may also stretch others.", "The lines are at their harmonic, transverse frequencies. Stability away from Γ wasn't calculated. Intensities are areas, averaged over directions and for a mole of the formula as it's written. A relative one has the largest as 100, and is null where symmetry forbids the line. Brackets give the direction of the field that is absorbed. Only the main shares of the kinetic energy are given.", "The values leave out spin–orbit coupling.", "The remaining notes are on the crystal's structure and ground state.", "Without spin–orbit coupling, a narrow gap in r²SCAN+rVV10 of a compound of Sb, Te, Hg or Tl can be too wide as well as too narrow.", "With spin–orbit coupling a gap in r²SCAN+rVV10 is usually too narrow, so it needn't be nearer the real one than the gap without."], "values": {"infrared_active_lines": 35, "strongest_line_cm-1": 176, "its_intensity_km_per_mol": 179, "total_intensity_km_per_mol": 1048, "highest_polar_longitudinal_frequency_cm-1": 202, "lines": [{"frequency_cm-1": 26, "symmetry": "A2", "relative_intensity": null, "raman_active": true, "kinetic_energy": "Hg 60%, Te 33%"}, {"frequency_cm-1": 29, "symmetry": "A1 (∥ c)", "relative_intensity": 0, "raman_active": true, "kinetic_energy": "Hg 56%, Te 34%"}, {"frequency_cm-1": 36, "symmetry": "B1 (∥ a)", "relative_intensity": 2, "raman_active": true, "kinetic_energy": "Hg 42%, Te 36%, Zn 21%"}, {"frequency_cm-1": 38, "symmetry": "A2", "relative_intensity": null, "raman_active": true, "kinetic_energy": "Te 62%, Zn 38%"}, {"frequency_cm-1": 39, "symmetry": "B2 (∥ b)", "relative_intensity": 0, "raman_active": true, "kinetic_energy": "Hg 70%, Te 25%"}, {"frequency_cm-1": 45, "symmetry": "B2 (∥ b)", "relative_intensity": 3, "raman_active": true, "kinetic_energy": "Hg 50%, Te 30%, Zn 20%"}, {"frequency_cm-1": 46, "symmetry": "A1 (∥ c)", "relative_intensity": 4, "raman_active": true, "kinetic_energy": "Hg 51%, Te 30%, Zn 19%"}, {"frequency_cm-1": 50, "symmetry": "A1 (∥ c)", "relative_intensity": 0, "raman_active": true, "kinetic_energy": "Te 50%, Zn 33%, Hg 17%"}, {"frequency_cm-1": 57, "symmetry": "A2", "relative_intensity": null, "raman_active": true, "kinetic_energy": "Te 55%, Zn 43%"}, {"frequency_cm-1": 59, "symmetry": "B1 (∥ a)", "relative_intensity": 0, "raman_active": true, "kinetic_energy": "Te 56%, Zn 43%"}, {"frequency_cm-1": 61, "symmetry": "B2 (∥ b)", "relative_intensity": 0, "raman_active": true, "kinetic_energy": "Te 57%, Zn 43%"}, {"frequency_cm-1": 63, "symmetry": "A2", "relative_intensity": null, "raman_active": true, "kinetic_energy": "Te 50%, Zn 46%"}, {"frequency_cm-1": 68, "symmetry": "B1 (∥ a)", "relative_intensity": 0, "raman_active": true, "kinetic_energy": "Zn 49%, Te 46%"}, {"frequency_cm-1": 70, "symmetry": "A1 (∥ c)", "relative_intensity": 0, "raman_active": true, "kinetic_energy": "Te 50%, Zn 50%"}, {"frequency_cm-1": 100, "symmetry": "A2", "relative_intensity": null, "raman_active": true, "kinetic_energy": "Te 58%, Zn 31%"}, {"frequency_cm-1": 100, "symmetry": "B2 (∥ b)", "relative_intensity": 1, "raman_active": true, "kinetic_energy": "Te 68%, Zn 24%"}, {"frequency_cm-1": 110, "symmetry": "B2 (∥ b)", "relative_intensity": 2, "raman_active": true, "kinetic_energy": "Te 67%, Zn 24%"}, {"frequency_cm-1": 120, "symmetry": "B1 (∥ a)", "relative_intensity": 26, "raman_active": true, "kinetic_energy": "Te 54%, Hg 29%, Zn 17%"}, {"frequency_cm-1": 123, "symmetry": "A1 (∥ c)", "relative_intensity": 0, "raman_active": true, "kinetic_energy": "Te 77%"}, {"frequency_cm-1": 126, "symmetry": "B2 (∥ b)", "relative_intensity": 0, "raman_active": true, "kinetic_energy": "Te 65%, Zn 21%"}, {"frequency_cm-1": 127, "symmetry": "A2", "relative_intensity": null, "raman_active": true, "kinetic_energy": "Te 77%, Hg 22%"}, {"frequency_cm-1": 127, "symmetry": "A1 (∥ c)", "relative_intensity": 6, "raman_active": true, "kinetic_energy": "Te 76%"}, {"frequency_cm-1": 131, "symmetry": "B1 (∥ a)", "relative_intensity": 2, "raman_active": true, "kinetic_energy": "Te 98%"}, {"frequency_cm-1": 131, "symmetry": "A1 (∥ c)", "relative_intensity": 18, "raman_active": true, "kinetic_energy": "Te 63%, Hg 19%, Zn 18%"}, {"frequency_cm-1": 137, "symmetry": "B2 (∥ b)", "relative_intensity": 38, "raman_active": true, "kinetic_energy": "Te 79%, Hg 16%"}, {"frequency_cm-1": 137, "symmetry": "A1 (∥ c)", "relative_intensity": 9, "raman_active": true, "kinetic_energy": "Te 89%"}, {"frequency_cm-1": 145, "symmetry": "B2 (∥ b)", "relative_intensity": 0, "raman_active": true, "kinetic_energy": "Te 84%"}, {"frequency_cm-1": 163, "symmetry": "A1 (∥ c)", "relative_intensity": 47, "raman_active": true, "kinetic_energy": "Zn 79%, Te 21%", "motion": "stretches Zn–Te"}, {"frequency_cm-1": 165, "symmetry": "B1 (∥ a)", "relative_intensity": 14, "raman_active": true, "kinetic_energy": "Zn 77%, Te 23%", "motion": "stretches Zn–Te"}, {"frequency_cm-1": 168, "symmetry": "A1 (∥ c)", "relative_intensity": 8, "raman_active": true, "kinetic_energy": "Zn 79%, Te 21%", "motion": "stretches Zn–Te"}, {"frequency_cm-1": 172, "symmetry": "B2 (∥ b)", "relative_intensity": 0, "raman_active": true, "kinetic_energy": "Zn 68%, Te 32%", "motion": "stretches Zn–Te"}, {"frequency_cm-1": 174, "symmetry": "A2", "relative_intensity": null, "raman_active": true, "kinetic_energy": "Zn 63%, Te 37%", "motion": "stretches Zn–Te"}, {"frequency_cm-1": 176, "symmetry": "B2 (∥ b)", "relative_intensity": 7, "raman_active": true, "kinetic_energy": "Zn 71%, Te 29%", "motion": "stretches Zn–Te"}, {"frequency_cm-1": 176, "symmetry": "B1 (∥ a)", "relative_intensity": 100, "raman_active": true, "kinetic_energy": "Zn 62%, Te 38%", "motion": "stretches Zn–Te"}, {"frequency_cm-1": 177, "symmetry": "A2", "relative_intensity": null, "raman_active": true, "kinetic_energy": "Zn 56%, Te 44%", "motion": "stretches Zn–Te"}, {"frequency_cm-1": 178, "symmetry": "A2", "relative_intensity": null, "raman_active": true, "kinetic_energy": "Zn 55%, Te 45%", "motion": "stretches Zn–Te"}, {"frequency_cm-1": 178, "symmetry": "B1 (∥ a)", "relative_intensity": 0, "raman_active": true, "kinetic_energy": "Te 51%, Zn 49%", "motion": "stretches Zn–Te"}, {"frequency_cm-1": 179, "symmetry": "B2 (∥ b)", "relative_intensity": 20, "raman_active": true, "kinetic_energy": "Zn 57%, Te 43%", "motion": "stretches Zn–Te"}, {"frequency_cm-1": 180, "symmetry": "A1 (∥ c)", "relative_intensity": 46, "raman_active": true, "kinetic_energy": "Zn 58%, Te 42%", "motion": "stretches Zn–Te"}, {"frequency_cm-1": 180, "symmetry": "B2 (∥ b)", "relative_intensity": 65, "raman_active": true, "kinetic_energy": "Zn 75%, Te 25%", "motion": "stretches Zn–Te"}, {"frequency_cm-1": 181, "symmetry": "A2", "relative_intensity": null, "raman_active": true, "kinetic_energy": "Zn 60%, Te 40%", "motion": "stretches Zn–Te"}, {"frequency_cm-1": 182, "symmetry": "A1 (∥ c)", "relative_intensity": 47, "raman_active": true, "kinetic_energy": "Zn 51%, Te 49%", "motion": "stretches Zn–Te"}, {"frequency_cm-1": 183, "symmetry": "B1 (∥ a)", "relative_intensity": 43, "raman_active": true, "kinetic_energy": "Zn 60%, Te 40%", "motion": "stretches Zn–Te"}, {"frequency_cm-1": 186, "symmetry": "A1 (∥ c)", "relative_intensity": 29, "raman_active": true, "kinetic_energy": "Zn 57%, Te 42%", "motion": "stretches Zn–Te"}, {"frequency_cm-1": 188, "symmetry": "B2 (∥ b)", "relative_intensity": 48, "raman_active": true, "kinetic_energy": "Zn 59%, Te 41%", "motion": "stretches Zn–Te"}]}, "structure": {"cell": {"a": 8.719, "b": 7.549, "c": 7.193}, "sites": [["Hg", "2a", 0, 0.1658, 0], ["Zn", "2a", 0, 0.8273, 0.4953], ["Zn", "4b", 0.2496, 0.335, 0.4935], ["Te", "2a", 0, 0.1617, 0.3906], ["Te", "2a", 0, 0.8155, 0.8617], ["Te", "4b", 0.2388, 0.6594, 0.3604]], "relaxed_in": "r²SCAN+rVV10", "starting_structure": "a calculated one from the Alexandria database"}, "ground_state": {"method": "r²SCAN+rVV10", "program": "dft", "energy_above_hull_meV_per_atom": 9, "magnetic_order": "none"}, "notes_on_the_results": {"notes": ["The Born charges, as means over directions and each element's atoms, are 2.53 for Hg, 2.00 for Zn and −2.13 for Te."]}, "run_times": {"this_property": ["r²SCAN+rVV10 finite-difference Γ-point phonons with their ground state (16 atoms, 48 k-points): 4.8 min on 16 vCPUs (AMD EPYC).", "r²SCAN DFPT permittivity and Born charges with their ground state (16 atoms, 48 k-points, 180-point k-mesh for the density and further k-points of its own for the field's response): 12 s on one H100 GPU.", "Together these used 77 vCPU-minutes and 12 s of an H100."]}}